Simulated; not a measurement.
{"formula": "Li4YNp3S8", "space_group": "R-3m", "property": "effective masses", "method": {"name": "r²SCAN without spin–orbit coupling or phonons, as the bare bands' conductivity masses, averaged over each edge's carriers at 300 K", "program": "The DFT code and BoltzTraP2 26.3.1", "known_error": "We have no test on magnets or on f bands, whose masses depend strongly on the functional."}, "notes": ["A carrier's mass is the harmonic mean over directions.", "The distance to the next band is the least at one k-point, among the states within 0.1 eV of the edge.", "A density-of-states mass is that of one band with both spins which would hold as many carriers.", "Spin–orbit coupling splits a degenerate valence top, and can make the holes' density-of-states mass lighter.", "The moments are held in their order, which a real crystal may have lost at 300 K. Another order, even of nearly the same energy, can halve or double a heavy mass.", "The calculated cell is nearly 4 copies of a smaller one. That folds the bands, so the next band can be the same one, brought from another wavevector.", "In reality an actinide's 5f bands are much changed by spin–orbit coupling and by correlation, which are left out, so the figures for any edge that is made of them are only a rough guide.", "The remaining notes are on the crystal's structure and ground state.", "A partly filled 5f shell has several states in r²SCAN, and a calculation can end in one that is up to 0.1 eV per atom above the lowest, with another gap and another ranking of the magnetic orders.", "The ground state's moments on neptunium are the spins alone, without the orbital moments that spin–orbit coupling brings. The real moments on neptunium, and their order, may be quite different, or they may vanish.", "r²SCAN puts the filled 5f levels of neptunium too high and the empty ones too low, so the real gap may be much wider than r²SCAN's.", "The ground state's two gaps alone don't show whether spin–orbit coupling has inverted the bands.", "With spin–orbit coupling a gap in r²SCAN is usually too narrow, unless the bands are inverted, so it needn't be nearer the real one than the gap without.", "r²SCAN can choose the wrong magnetic order, or give one to a crystal that really has none."], "caution": "Some of these results are doubtful; see the notes after them.", "values": {"electron_mass_mₑ": 0.4, "electron_masses_by_direction_mₑ": {"in the ab plane": 0.34, "along c": 0.6}, "electron_density_of_states_mass_mₑ": 0.43, "effective_density_of_conduction_states_at_300_K_per_cm3": 7.2e+18, "distance_to_the_next_conduction_band_of_its_spin_eV": 0.01, "distance_to_the_conduction_bottom_of_the_other_spin_eV": 0.47, "hole_mass_mₑ": 0.99, "hole_masses_by_direction_mₑ": {"in the ab plane": 0.67, "along c": 22}, "hole_density_of_states_mass_mₑ": 2.4, "effective_density_of_valence_states_at_300_K_per_cm3": 9.1e+19, "distance_to_the_next_valence_band_of_its_spin_eV": 0.0, "distance_to_the_valence_top_of_the_other_spin_eV": 2.19}, "structure": {"cell": {"a": 8.005, "c": 18.507}, "sites": [["Li", "3a", 0, 0, 0], ["Li", "9e", 0.5, 0, 0], ["Y", "3b", 0, 0, 0.5], ["Np", "9d", 0.5, 0, 0.5], ["S", "6c", 0, 0, 0.2509], ["S", "18h", 0.1636, 0.8364, 0.5841]], "relaxed_in": "r²SCAN", "starting_structure": "a calculated one from the Alexandria database"}, "ground_state": {"method": "r²SCAN", "program": "dft", "energy_above_hull_meV_per_atom": 25, "magnetic_order": "ferromagnetic", "kind_of_order_is_decided_in_this_method": false}, "notes_on_the_results": {"notes": ["Spin–orbit coupling, which is left out, takes much of r²SCAN's gap, so the real masses may be far from these, and even several times lighter.", "Two bands of one spin meet at the valence top, to within 5 meV.", "The gap of these bands, 0.31 eV, is well under HSE06's, 1.00, so their edges may be other states than the real ones, or have other shapes.", "The remaining notes are on the crystal's structure and ground state.", "The magnetic order is undecided, since the lowest states are too close to rank with confidence.", "The gap depends on the order: in r²SCAN and on the same k-points, another state, with opposed spins and no net moment, has a gap that is 0.18 eV wider."]}, "run_times": {"this_property": ["r²SCAN single point with band energies, 6 runs (16 atoms, 128 k-points, spin-polarised): from 71 s (bands at 154 k-points) to 2.7 min (bands at 26 k-points) on 16 vCPUs (Intel Xeon), summing to 13 min.", "BoltzTraP2, band interpolation and Boltzmann transport (16 atoms, 9 bands, 534 irreducible k-points): 23 s on 4 vCPUs (AMD EPYC).", "Together these used 3.4 vCPU-hours."]}}